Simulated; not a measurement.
{"material": "amorphous SiO₂/largely crystalline HfO₂ with an oxide layer of 50% Dy and 50% Ga", "family": "dipole layers between amorphous silica and largely crystalline hafnia", "design": {"dopant": "Ga", "codopant": "Dy", "share": 50}, "added_cations_1e14_per_cm2": {"Dy": 3.63, "Ga": 3.63}, "method": "Learned potentials made this structure. NEP89 quenched the two films, and PET-MAD relaxed them, and then, with every mass set to 25 u, melted the middle of the stack at 5000 K, held it at 3200 K for 4.5 ps, cooled it to 1400 K in 9 ps and then to 100 K, and relaxed it. r²SCAN in our DFT code at 500 eV (PAW, Γ point, dipole correction) then relaxed it for up to 12 steps, towards 0.12 eV/Å. Atoms tagged 0 stayed where the potentials put them, and those tagged 2 moved as one body. The undoped stacks' and crystalline oxides' values were calculated beforehand in our DFT code, with the same PAW files. A threshold shift is the vacuum step of a blank, which is the same stack with a layer of HfO₂, less this stack's. The learned potential is poor for open 4f shells, so it melted Y in place of Dy, and only the DFT relaxation tells the two apart. There Dy is trivalent, with its 4f electrons held in the core, so their levels are left out of the gap.", "check_against_measurements": "This method missed its check: for six elements, differences between mean shifts were 0.32 V off, where 0.25 was allowed and predicting no change gives 0.44. That supports a large change's direction, and not its size. The other quantities are unchecked. Measured with Dy alone, in other stacks: about −0.25 V from a 1 nm cap, of which an unknown share reached the interface (Van Elshocht et al., Journal of Vacuum Science and Technology B 27, 209, 2009). No measured shift was compared for Ga.", "limits": "There is no silicon channel, gate metal or fixed charge, and the layer was put at the interface by hand. The potentials have no explicit long-range electrostatics. PET-MAD's energies favour large dipoles more than r²SCAN's do, so it probably exaggerates differences between layers. The slab's free faces can set its gap. The melt's height is fixed by an assumed volume for each oxide, which the added thickness mostly repeats.", "note": "This is one small glass. Its step scatters from glass to glass by 0.6 to 1.2 V, depending on the layer, so only the mean of many is a prediction. A state's shares are as our DFT code divides it among the atoms, and another division would give other shares.", "caution": "Some of these results are doubtful; see the notes after them.", "zero_of_the_shifts": "The blank only adds HfO₂ to HfO₂, which should shift nothing, yet its vacuum step lies 0.26 ± 0.05 V from that of the stack with no layer, for an unknown cause. So the zero of these shifts is unsure by about that much, and those from the blank were mostly more negative than the measured ones. This layer's mean shift is negative from the blank and positive from the stack with no layer, so the calculation doesn't show which way it moves a threshold.", "threshold_shift_of_all_cells_V": {"mean": -0.204, "standard_error": 0.069, "cells": 127, "mean_from_the_stack_with_no_layer": 0.061}, "r2SCAN": {"vacuum_step_hafnia_less_silica_eV": -1.319, "slab_gap_eV": 4.484, "highest_filled_state_shares": {"O": 0.94, "Si": 0.0, "Hf": 0.04, "Dy": 0.01, "Ga": 0.01}, "lowest_empty_state_shares": {"O": 0.41, "Si": 0.0, "Hf": 0.58, "Dy": 0.01, "Ga": 0.0}, "threshold_shift_V": 0.303, "largest_force_left_eV_per_angstrom": 0.072, "dopants": {"Dy": {"effective_coordination_number": 5.19, "oxygen_bond_angstrom": 2.27, "share_of_its_oxygens_on_Si": 0.26, "share_of_its_oxygens_on_Hf": 0.79}, "Ga": {"effective_coordination_number": 3.92, "oxygen_bond_angstrom": 1.848, "share_of_its_oxygens_on_Si": 0.33, "share_of_its_oxygens_on_Hf": 0.67}}, "Si_O_Si_bridges": 44, "oxygens_on_one_Si": 9, "O_O_bonds": 0}, "structure_from_the_learned_potentials": {"cell_angstrom": [10.5, 10.5, 29.0], "elements": "O Si O O O Si Si Si Si O O Si O O O O Si O O O O O O Si O Si O O O O O Si O O O O Si O O Si O O Si O Si Si O O O Si Si Si Si O Si Si O Si O O O Si Si O O O O O O O O O O Hf O O O Hf Hf Hf O O O Hf O O O O Hf Hf Hf Hf O Hf Hf O O O O O Hf Hf O O O Hf Hf Hf O O O O O O O Hf O O O O O O O Hf O O Hf Hf Hf O O Hf O O O O Hf O O O O O O Hf Dy O O O Ga O Dy Ga O O Ga O O O O Ga Dy Dy O O", "tags": "10011101111111000001100011010111011110101011100001010001110100000111000122221112212121111111212211222121222122221112111221121212211122112211221211111111111111111111", "positions_angstrom": [[4.573, 9.764, 12.151], [4.524, 10.298, 5.927], [1.972, 4.996, 6.473], [3.376, 0.096, 9.978], [3.371, 1.622, 12.407], [5.912, 2.444, 11.091], [3.104, 3.962, 7.044], [9.991, 6.812, 12.308], [5.649, 8.852, 11.311], [0.936, 8.747, 10.165], [8.478, 6.588, 12.822], [1.464, 8.651, 11.693], [4.579, 2.964, 10.333], [8.694, 3.942, 12.625], [4.598, 0.019, 7.565], [3.506, 0.895, 5.264], [0.924, 6.164, 6.938], [7.426, 4.479, 6.32], [9.435, 8.549, 8.637], [0.383, 5.606, 12.946], [7.209, 9.239, 11.637], [1.912, 10.171, 6.869], [0.801, 6.593, 8.508], [9.848, 1.529, 6.272], [2.653, 7.584, 11.669], [7.672, 5.237, 12.354], [3.828, 8.836, 5.703], [8.482, 1.054, 12.514], [4.62, 3.964, 6.376], [4.134, 3.441, 14.176], [1.94, 3.583, 10.524], [0.007, 7.636, 9.45], [3.237, 8.404, 8.222], [3.832, 5.349, 11.032], [5.32, 7.345, 11.777], [3.696, 6.246, 13.587], [3.365, 0.2, 11.626], [7.57, 10.186, 7.52], [5.475, 4.862, 15.527], [2.565, 8.672, 6.747], [0.202, 8.234, 12.67], [9.697, 3.078, 6.678], [5.751, 3.756, 14.041], [5.994, 2.765, 12.657], [3.898, 6.597, 12.059], [2.15, 1.126, 6.147], [9.974, 0.565, 7.585], [9.91, 5.659, 6.554], [6.497, 2.114, 6.908], [3.402, 4.102, 10.089], [7.138, 0.727, 6.337], [7.733, 0.265, 11.278], [8.919, 4.444, 7.026], [8.658, 4.427, 8.645], [4.135, 9.626, 8.85], [7.332, 4.343, 9.561], [6.242, 0.872, 10.899], [2.969, 2.37, 13.822], [6.092, 4.233, 8.522], [1.938, 10.106, 12.166], [2.488, 2.455, 7.043], [8.942, 10.105, 8.403], [6.124, 3.7, 6.979], [1.508, 7.546, 6.264], [8.492, 1.073, 5.492], [7.328, 5.436, 10.756], [8.677, 0.194, 9.928], [9.963, 6.685, 10.672], [3.309, 4.565, 8.509], [6.03, 0.002, 5.391], [0.724, 1.404, 5.414], [7.286, 2.962, 10.362], [3.593, 2.667, 21.918], [5.343, 3.783, 22.199], [0.097, 5.193, 21.717], [5.337, 5.154, 23.668], [0.553, 6.179, 18.077], [6.957, 10.434, 19.578], [5.142, 7.81, 18.268], [7.096, 1.2, 23.309], [7.094, 10.444, 21.727], [1.841, 1.173, 19.472], [1.842, 10.404, 23.681], [7.171, 5.314, 19.533], [7.091, 7.917, 21.91], [5.288, 9.161, 20.073], [4.195, 7.349, 16.471], [9.593, 2.915, 15.195], [1.998, 7.402, 17.061], [3.707, 5.204, 19.627], [9.23, 7.14, 17.358], [3.556, 0.035, 19.603], [3.582, 5.194, 21.718], [10.416, 4.928, 19.494], [8.847, 3.782, 22.202], [8.84, 5.157, 23.669], [1.897, 9.238, 20.114], [1.84, 4.164, 19.931], [8.849, 10.404, 23.679], [5.344, 10.405, 23.682], [5.341, 9.035, 22.209], [5.483, 2.625, 18.44], [3.59, 10.443, 21.725], [2.082, 9.212, 15.922], [0.096, 2.667, 21.92], [3.587, 6.445, 23.303], [1.844, 3.784, 22.206], [0.277, 10.197, 19.406], [0.095, 10.445, 21.721], [0.09, 7.919, 21.913], [5.347, 2.347, 23.729], [1.836, 7.598, 23.732], [5.463, 3.9, 20.06], [8.478, 8.575, 16.139], [2.272, 5.575, 16.025], [3.595, 1.198, 23.309], [5.515, 10.088, 15.506], [10.389, 3.538, 17.929], [6.887, 6.637, 17.664], [1.846, 2.347, 23.736], [5.342, 7.595, 23.731], [3.126, 6.841, 18.748], [7.354, 1.472, 18.251], [7.089, 6.448, 23.298], [3.916, 1.342, 17.677], [7.086, 5.193, 21.713], [3.725, 10.386, 16.175], [8.842, 9.035, 22.205], [0.096, 1.196, 23.309], [8.725, 3.964, 20.114], [6.375, 5.109, 13.282], [8.977, 2.205, 17.028], [7.098, 2.668, 21.915], [8.837, 7.597, 23.73], [5.43, 6.405, 19.732], [1.562, 3.179, 13.67], [1.84, 9.035, 22.206], [3.589, 7.918, 21.919], [10.428, 0.896, 17.604], [0.234, 7.288, 15.83], [1.84, 5.155, 23.68], [8.845, 2.348, 23.736], [8.847, 9.72, 19.963], [0.09, 6.449, 23.303], [0.436, 3.64, 11.941], [2.833, 1.334, 15.071], [8.878, 6.396, 19.314], [5.295, 1.221, 19.855], [3.965, 5.909, 15.312], [8.786, 5.514, 16.162], [0.274, 5.077, 15.163], [7.163, 9.872, 16.212], [5.352, 8.964, 9.698], [3.669, 9.324, 17.999], [8.297, 2.4, 13.835], [7.016, 3.981, 17.876], [0.187, 8.775, 17.937], [8.46, 0.646, 15.776], [6.92, 2.983, 14.937], [7.004, 5.199, 16.43], [1.964, 2.697, 18.005], [10.389, 9.681, 15.883], [3.853, 3.897, 18.098], [6.581, 9.33, 17.943]]}, "structure_after_r2SCAN": {"cell_angstrom": [10.5, 10.5, 29.0], "elements": "O Si O O O Si Si Si Si O O Si O O O O Si O O O O O O Si O Si O O O O O Si O O O O Si O O Si O O Si O Si Si O O O Si Si Si Si O Si Si O Si O O O Si Si O O O O O O O O O O Hf O O O Hf Hf Hf O O O Hf O O O O Hf Hf Hf Hf O Hf Hf O O O O O Hf Hf O O O Hf Hf Hf O O O O O O O Hf O O O O O O O Hf O O Hf Hf Hf O O Hf O O O O Hf O O O O O O Hf Dy O O O Ga O Dy Ga O O Ga O O O O Ga Dy Dy O O", "tags": "10011101111111000001100011010111011110101011100001010001110100000111000122221112212121111111212211222121222122221112111221121212211122112211221211111111111111111111", "positions_angstrom": [[4.604, 9.691, 12.112], [4.524, 10.298, 5.927], [1.972, 4.996, 6.473], [3.336, 0.035, 9.974], [3.285, 1.489, 12.35], [5.885, 2.308, 10.948], [3.104, 3.962, 7.044], [10.009, 6.631, 12.281], [5.651, 8.755, 11.264], [0.893, 8.716, 10.202], [8.508, 6.414, 12.834], [1.49, 8.476, 11.68], [4.54, 2.785, 10.192], [8.674, 3.78, 12.486], [4.598, 0.019, 7.565], [3.506, 0.895, 5.264], [0.924, 6.164, 6.938], [7.426, 4.479, 6.32], [9.435, 8.549, 8.637], [0.401, 5.371, 12.773], [7.215, 9.132, 11.558], [1.912, 10.171, 6.869], [0.801, 6.593, 8.508], [9.848, 1.529, 6.272], [2.68, 7.43, 11.484], [7.692, 5.098, 12.289], [3.828, 8.836, 5.703], [8.497, 0.909, 12.37], [4.62, 3.964, 6.376], [4.11, 3.233, 14.088], [1.964, 3.503, 10.494], [-0.019, 7.617, 9.449], [3.237, 8.404, 8.222], [3.992, 5.209, 10.908], [5.326, 7.259, 11.747], [3.592, 6.001, 13.384], [3.348, 0.064, 11.609], [7.57, 10.186, 7.52], [5.518, 4.594, 15.33], [2.565, 8.672, 6.747], [0.267, 8.03, 12.706], [9.697, 3.078, 6.678], [5.732, 3.532, 13.881], [5.901, 2.528, 12.529], [3.923, 6.452, 11.919], [2.15, 1.126, 6.147], [9.974, 0.565, 7.585], [9.91, 5.659, 6.554], [6.497, 2.114, 6.908], [3.421, 3.989, 10.032], [7.138, 0.727, 6.337], [7.714, 0.15, 11.178], [8.919, 4.444, 7.026], [8.658, 4.427, 8.645], [4.135, 9.626, 8.85], [7.33, 4.318, 9.544], [6.255, 0.753, 10.718], [2.916, 2.194, 13.774], [6.092, 4.233, 8.522], [1.986, 9.898, 12.224], [2.488, 2.455, 7.043], [8.942, 10.105, 8.403], [6.124, 3.7, 6.979], [1.508, 7.546, 6.264], [8.492, 1.073, 5.492], [7.355, 5.416, 10.715], [8.716, 0.176, 9.899], [9.911, 6.666, 10.647], [3.309, 4.565, 8.509], [6.03, 0.002, 5.391], [0.724, 1.404, 5.414], [7.256, 2.912, 10.302], [3.726, 2.162, 21.402], [5.476, 3.279, 21.683], [0.229, 4.689, 21.202], [5.469, 4.65, 23.152], [0.644, 5.878, 17.692], [7.081, 9.962, 19.077], [5.248, 7.366, 17.836], [7.229, 0.696, 22.793], [7.226, 9.939, 21.211], [1.991, 0.754, 18.944], [1.975, 9.899, 23.165], [7.314, 4.874, 19.074], [7.223, 7.413, 21.394], [5.405, 8.683, 19.566], [4.325, 7.121, 16.022], [9.654, 2.624, 14.887], [2.082, 7.134, 16.716], [3.828, 4.712, 19.108], [9.311, 6.831, 16.987], [3.68, -0.382, 19.12], [3.714, 4.69, 21.202], [10.578, 4.491, 18.987], [8.98, 3.277, 21.686], [8.973, 4.652, 23.153], [2.012, 8.799, 19.611], [1.975, 3.706, 19.422], [8.981, 9.9, 23.163], [5.476, 9.9, 23.166], [5.474, 8.53, 21.693], [5.646, 2.153, 17.988], [3.723, 9.938, 21.209], [2.171, 8.859, 15.4], [0.228, 2.162, 21.404], [3.72, 5.941, 22.787], [1.976, 3.28, 21.69], [0.407, 9.801, 18.932], [0.228, 9.94, 21.205], [0.222, 7.414, 21.397], [5.48, 1.842, 23.213], [1.968, 7.093, 23.217], [5.591, 3.422, 19.571], [8.576, 8.255, 15.735], [2.384, 5.24, 15.822], [3.727, 0.693, 22.793], [5.606, 9.841, 14.993], [10.619, 3.212, 17.333], [7.025, 6.257, 17.278], [1.979, 1.842, 23.22], [5.474, 7.09, 23.215], [3.289, 6.394, 18.287], [7.504, 1.028, 17.836], [7.221, 5.943, 22.782], [4.128, 0.842, 17.273], [7.219, 4.688, 21.198], [3.83, 9.949, 15.755], [8.974, 8.53, 21.689], [0.228, 0.691, 22.793], [8.901, 3.469, 19.585], [6.338, 4.891, 13.107], [9.096, 1.838, 16.673], [7.23, 2.163, 21.399], [8.97, 7.092, 23.214], [5.542, 5.908, 19.261], [1.534, 3.022, 13.612], [1.972, 8.53, 21.69], [3.722, 7.413, 21.403], [10.527, 0.514, 17.171], [0.322, 6.953, 15.454], [1.973, 4.65, 23.164], [8.977, 1.843, 23.22], [8.968, 9.219, 19.433], [0.222, 5.944, 22.787], [0.405, 3.418, 11.843], [2.76, 1.164, 15.042], [8.996, 5.956, 18.916], [5.452, 0.759, 19.418], [4.016, 5.588, 15.05], [8.905, 5.205, 15.812], [0.408, 4.696, 15.016], [7.244, 9.537, 15.706], [5.337, 8.906, 9.665], [3.663, 8.885, 17.534], [8.31, 2.171, 13.675], [7.216, 3.533, 17.443], [0.351, 8.425, 17.457], [8.516, 0.359, 15.327], [6.941, 2.779, 14.75], [7.158, 4.793, 16.042], [2.143, 2.194, 17.36], [10.49, 9.282, 15.358], [4.005, 3.401, 17.593], [6.596, 8.961, 17.407]]}, "notes_on_the_results": {"known_limit": "Where our DFT code holds a lanthanide's 4f shell in the core, it uses pslibrary's PAW files with an added f projector. That projector was set by agreement with VASP, so a repeat in VASP isn't wholly independent. "}, "run_times": ["melt and quench of 2 cells with the learned potential PET-MAD, 64 runs (164 atoms): 2,379 to 7,115 s each on 4 vCPUs (AMD EPYC, Intel Xeon).", "r²SCAN relaxation in our DFT code, 128 runs (164 atoms): 133 to 1,207 s each on 16 vCPUs (AMD EPYC, Intel Xeon).", "HSE06 single point in our DFT code, 4 runs (164 atoms): 446 to 975 s each on 16 vCPUs (AMD EPYC, Intel Xeon)."]}